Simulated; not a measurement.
{"formula": "Ba5Si8O21", "space_group": "C2/c", "property": "electronic permittivity and Born charges", "method": {"name": "HSE06 perturbation theory, with the ions held, on the structure from r²SCAN", "program": "dft", "known_error": "In our tests of HSE06 on 19 crystals without moments, the electronic permittivity was typically 2% from the measured one, and at worst 35% too low."}, "notes": ["The indices and the reflectance, at normal incidence, hold well below the gap and above the vibrations, and the polarisability is by Clausius and Mossotti's relation. A single permittivity is a mean over directions, and the single index and the reflectance follow from the mean electronic permittivity. The principal indices are listed lowest first, and the birefringence is their spread.", "Tensors have x along a and y in the plane of a and b, and a Born tensor is that of the atom at its site's listed position, with a row for each direction of the field. An element's sites are numbered in the structure's order.", "The remaining notes are on the crystal's structure and ground state.", "The gap in r²SCAN is typically 20 to 30% too narrow, by our tests."], "caution": "Some of these results are doubtful; see the notes after them.", "values": {"electronic_permittivity": 2.59, "refractive_index": 1.61, "principal_refractive_indices": [1.599, 1.603, 1.622], "birefringence": 0.023, "reflectance_below_the_gap": 0.054, "electronic_polarisability_Å3_per_formula_unit": 44.0, "electronic_permittivity_tensor": [[2.56, 0, 0], [0, 2.57, 0], [0, 0, 2.63]], "born_charges_e": [{"site": "Ba1", "mean": 2.63, "tensor": [[2.68, 0, 0.01], [0.02, 2.74, 0.03], [-0.01, 0, 2.47]]}, {"site": "Ba2", "mean": 2.63, "tensor": [[2.59, -0.05, -0.01], [-0.06, 2.56, -0.07], [-0.03, -0.06, 2.73]]}, {"site": "Ba3", "mean": 2.58, "tensor": [[2.45, 0.05, 0.08], [0.03, 2.65, 0.04], [0.13, 0.01, 2.63]]}, {"site": "Si1", "mean": 3.19, "tensor": [[3.25, 0.26, 0.09], [-0.02, 3.13, 0.16], [-0.01, -0.16, 3.2]]}, {"site": "Si2", "mean": 3.14, "tensor": [[3.18, 0.27, -0.12], [-0.02, 3.07, 0.13], [0.03, -0.19, 3.16]]}, {"site": "Si3", "mean": 3.15, "tensor": [[3.07, -0.22, 0.09], [0.06, 3.12, -0.08], [-0.11, 0.12, 3.26]]}, {"site": "Si4", "mean": 2.95, "tensor": [[2.83, -0.15, -0.24], [0.04, 2.9, -0.06], [-0.12, 0.18, 3.12]]}, {"site": "O1", "mean": -1.86, "tensor": [[-3.19, 0, -0.52], [0, -1.02, 0], [-0.33, 0, -1.36]]}, {"site": "O2", "mean": -1.78, "tensor": [[-1.69, 0.04, -0.24], [0.06, -1.73, 0.08], [-0.25, 0.14, -1.92]]}, {"site": "O3", "mean": -1.78, "tensor": [[-1.25, -0.48, 0.18], [-0.41, -2.19, 0.58], [0.1, 0.46, -1.91]]}, {"site": "O4", "mean": -1.79, "tensor": [[-1.66, -0.08, -0.1], [-0.08, -1.67, -0.13], [-0.04, -0.21, -2.04]]}, {"site": "O5", "mean": -1.76, "tensor": [[-1.31, -0.46, 0.29], [-0.38, -2.27, 0.66], [0.21, 0.54, -1.71]]}, {"site": "O6", "mean": -1.82, "tensor": [[-2.79, -0.06, -0.36], [-0.04, -1.02, 0.06], [-0.24, 0.08, -1.66]]}, {"site": "O7", "mean": -1.8, "tensor": [[-1.83, -0.12, -0.18], [-0.09, -1.6, -0.01], [-0.31, 0.01, -1.98]]}, {"site": "O8", "mean": -1.8, "tensor": [[-1.62, -0.06, 0.14], [-0.08, -1.58, -0.12], [0.2, -0.19, -2.21]]}, {"site": "O9", "mean": -1.82, "tensor": [[-1.25, 0.49, 0.25], [0.5, -2.2, -0.53], [0.23, -0.41, -2.02]]}, {"site": "O10", "mean": -1.81, "tensor": [[-1.63, 0.33, 0.38], [0.37, -2.25, -0.64], [0.36, -0.54, -1.55]]}, {"site": "O11", "mean": -1.84, "tensor": [[-2.09, 0.25, 0], [0.22, -1.78, 0.03], [0.03, -0.03, -1.65]]}]}, "structure": {"cell": {"a": 32.902, "b": 4.706, "c": 13.919, "beta": 98.02}, "sites": [["Ba", "4a", 0, 0, 0], ["Ba", "8f", 0.1119, 0.4835, 0.4445], ["Ba", "8f", 0.2181, 0.02, 0.8836], ["Si", "8f", 0.0494, 0.0774, 0.777], ["Si", "8f", 0.0714, 0.4271, 0.1608], ["Si", "8f", 0.1651, 0.4393, 0.209], ["Si", "8f", 0.193, 0.0592, 0.6012], ["O", "4e", 0, 0.9452, 0.25], ["O", "8f", 0.0435, 0.5032, 0.0624], ["O", "8f", 0.0627, 0.4083, 0.7598], ["O", "8f", 0.0649, 0.0086, 0.3859], ["O", "8f", 0.0676, 0.0921, 0.1896], ["O", "8f", 0.1194, 0.4802, 0.1466], ["O", "8f", 0.1599, -0.0234, 0.0062], ["O", "8f", 0.1677, 0.5139, 0.3204], ["O", "8f", 0.18, 0.1109, 0.1971], ["O", "8f", 0.1957, 0.3882, 0.6458], ["O", "8f", 0.2388, -0.0089, 0.581]], "relaxed_in": "r²SCAN", "starting_structure": "a measured one from the Crystallography Open Database"}, "ground_state": {"method": "r²SCAN", "program": "dft", "energy_above_hull_meV_per_atom": 4, "magnetic_order": "none"}, "notes_on_the_results": {"notes": ["The structure's stability wasn't tested in HSE06. In r²SCAN a vibration at Γ is imaginary, at 58i cm⁻¹."]}, "run_times": {"this_property": ["HSE06 single point (68 atoms, 6 k-points): 67 s on 16 vCPUs (AMD EPYC).", "HSE06 DFPT permittivity and Born charges with their ground state (68 atoms, 6 k-points): 33 min on 32 vCPUs (Intel Xeon).", "Together these used 18 vCPU-hours."]}}